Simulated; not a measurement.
{"formula": "BaCaV2O7", "space_group": "Pnma", "property": "barrier to an ion's migration", "of": {"ion": "Ca", "charge": 2, "mechanism": "vacancy", "path": "the easiest"}, "method": {"name": "HSE06 in a supercell, on paths from nudged elastic bands in the learned potential PET-MAD", "program": "The DFT code, with UPET 0.3.1 and ASE 3.30 for the paths", "known_error": "In our tests on 21 barriers of charged defects in insulators, nearly all of them vacancies, HSE06 missed the measured one by 0.16 eV on average and was too low in 17, where r²SCAN missed by 0.13 eV."}, "notes": ["The barrier is the least energy, above the lowest form of one isolated vacancy, at which the hops that were found join into an endless path. The energy to make the vacancy, its binding to other defects, and zero-point motion are left out.", "The supercell has 88 atoms and repeats every 9.4 Å, with the crystal's lattice held. The vacancy is made by removing Ca²⁺, against a uniform background charge, so no polaron goes with it. The lattice is r²SCAN's, and HSE06's own could give another barrier. The potential has no notion of charge, so its own energies may be those of another charge.", "The potential's own figures and the size corrections come from structures that the learned potential PET-MAD relaxed and DFT didn't. The potential was trained on r²SCAN, and has no notion of charge.", "Each energy has its own size correction, for the strain between the defect and its periodic copies, which the potential finds in a cell of 264 atoms. By a sum over point charges, the charge's interaction with its copies makes the barrier too high by about 0.8 eV divided by the static permittivity, which wasn't calculated.", "HSE06 samples the supercell's whole zone with one special k-point.", "The search follows a limited number of forms and hops, and can miss a lower path.", "Fixed settings of the search for hops, unless a run says otherwise: BFGS relaxes the defect's forms to 0.015 eV/Å or for 150 steps, whichever comes first. Each hop is first relaxed halfway along, in up to 5 of the roomiest ways past the atoms in between. Only hops that may bear on a barrier, and a few more, get a band, by one of those ways. Another way gets one only if its middle lies below that band's top, so a lower way can be missed. A band starts with 5 to 9 images between its ends, and has springs of 1 eV/Å² and the improved tangent. FIRE moves it to 0.3 eV/Å or for 25 steps, and then, with its top image climbing and looser limits for the others, to 0.04 eV/Å or for 80 steps. A band that passes a resting place is split there. A top image that hasn't settled is then moved on its own, by BFGS. A hop is given up if its ends relax to other places, if over 0.12 eV/Å is left on its top image, or if an atom jumps over 2.2 Å between images. In a larger cell BFGS relaxes each form and saddle to 0.01 eV/Å or for 110 steps, with a saddle kept from moving along its unstable mode, or along its band if none is found. It counts as lost there if its fastest atom's distance to one of its 4 nearest neighbours changes by over 0.3 Å. Any band still running 120 minutes into the search is stopped, and so is any relaxation at 180 minutes.", "Fixed settings of the denser bands in PET-MAD: up to 12 hops that still have no saddle, and may decide the easiest path or the barrier that was asked for, get such bands from two starts, and keep the lower. Those have 7 to 35 images between their ends, whatever number the run has set, and springs of 5 eV/Å². FIRE moves them whole for up to 250 steps, and only then do their top images climb, by BFGS. They are given up 220 minutes into the search, and in this potential the search's other two limits on time are 180 minutes longer than usual.", "Fixed settings of DFT's correction of a hop: it takes up to 10 quasi-Newton steps, which start from the potential's force constants and move no atom over 0.2 Å. They end once the next is predicted to change the energy by under 0.02 eV, or 0.06 after the last that is allowed, and that change is added. A saddle whose first forces reach 0.15 eV/Å (rms) is also tested by a step off it, if any step is left. HSE06 takes its own such steps after the semilocal functional's, from that one's geometry and force constants wherever it has settled the cell.", "The remaining notes are on the crystal's structure and ground state.", "In our tests on thirteen oxides of pentavalent V, the gap in r²SCAN was from 13% narrower than the measured one to 30% wider, and more often wider."], "structure": {"cell": {"a": 15.481, "b": 5.786, "c": 7.418}, "sites": [["Ba", "4c", 0.2131, 0.25, 0.1376], ["Ca", "4c", 0.4463, 0.25, 0.3854], ["V", "4c", 0.1436, 0.25, 0.6615], ["V", "4c", 0.441, 0.25, 0.8051], ["O", "4c", 0.0369, 0.25, 0.559], ["O", "4c", 0.2237, 0.25, 0.5135], ["O", "4c", 0.3522, 0.25, 0.9261], ["O", "8d", 0.0587, 0.5197, 0.1596], ["O", "8d", 0.1545, 0.0164, 0.7969]], "relaxed_in": "r²SCAN", "starting_structure": "a calculated one from the Materials Project"}, "values": {"barrier_eV": 1.4, "path_crosses_the_crystal": "along b", "hops_calculated_in_DFT": [{"between": "two Ca sites", "length_Å": 3.74, "saddle_above_the_lowest_form_eV": 1.4}], "neighbours_of_the_moving_ion": {"at_the_limiting_saddle": "4 O at 2.24 to 2.32 Å, 2 more O at 2.91 Å and 4 V at 3.07 to 3.53 Å", "nearest_other_atom_there": "O at 3.38 Å", "nearest_O_there_had_they_not_moved": "1.49 to 2.83 Å", "nearest_O_when_it_is_on_its_lattice_site": "6 at 2.29 to 2.43 Å"}, "size_correction_in_the_barrier_eV": 0.04, "by_the_learned_potential_alone": {"barrier_eV": 1.21, "energies_along_the_limiting_hop_without_size_correction_eV": [0.0, 0.17, 0.55, 0.84, 1.16, 0.86, 0.57, 0.19, 0.01], "limiting_hop_bows_by_Å": 0.2}}, "ground_state": {"method": "r²SCAN", "program": "dft", "energy_above_hull_meV_per_atom": 0, "magnetic_order": "none"}, "notes_on_the_results": {"notes": ["For comparison, r²SCAN by the DFT code puts the limiting saddle 1.36 eV above the same form of the vacancy, with the same correction for the cell's size, where HSE06 has 1.40.", "On the vacancy as r²SCAN had relaxed it, HSE06 found forces of 0.52 eV/Å (rms), and took 1 step, which moved atoms by up to 0.09 Å. On the saddle as r²SCAN had relaxed it, HSE06 found forces of 0.53 eV/Å (rms), and took 1 step, which moved atoms by up to 0.07 Å.", "In the supercell the potential has 1.16 eV for the saddle that limits its own easiest path, and on the same structures, with no atom moved, a second potential, PET-OMat, has 1.11 eV."]}, "run_times": {"this_property": ["HSE06 single point, 6 runs: from 18 s (44 atoms, 4 k-points) to 77 s (87 atoms, 1 k-point, charged cell) on 16 vCPUs (AMD EPYC), summing to 6.2 min.", "r²SCAN single point, 5 runs: from 12 s (44 atoms, 4 k-points) to 34 s (87 atoms, 1 k-point, charged cell) on 4 vCPUs (AMD EPYC), summing to 2.4 min.", "The learned potential PET-MAD, relaxations and nudged elastic bands for a vacancy's hops, then single points of the smaller cell in PET-OMat (87 atoms, at least 1 path, minima and saddles relaxed again with 263 atoms): 7.0 min on 16 vCPUs (AMD EPYC).", "The learned potential PET-MAD, finite-difference Hessian to precondition DFT's steps, 2 runs (87 atoms): 61 to 62 s each on 4 vCPUs (Intel Xeon).", "Together these used 3.8 vCPU-hours."]}}